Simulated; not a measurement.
{"material": "amorphous Al₀.₈Mg₀.₂O₁.₄ on monolayer MoSe₂", "family": "amorphous insulators on monolayer channels", "design": {"channel": "MoSe2", "host": "Al", "guest": "Mg", "share": 0.2, "nitrogen": 0}, "what": "one periodic stack of amorphous Al₀.₈Mg₀.₂O₁.₄ and monolayer MoSe₂, with two interfaces", "formula": "Al48Mg12Mo12H8O88Se24", "method": "A stack is periodic, with one perfect trigonal prismatic sheet of 12 formula units between the two faces of a film of the insulator. The film was melted and quenched alone by the learned potential PET-MAD, with every mass set to 25 u, and four hydrogens on each face, which extra anions balance (two H₂O in an oxide). Restraints kept it within 21 Å, the anions apart, and each hydrogen on an anion near its face. That potential, with D3's dispersion, laid the sheet on the film and set the stack's height. Then r²SCAN+rVV10 relaxed its atoms for up to about eight steps at Γ, and r²SCAN at one other k-point lined up the sheet and the film's middle by the potentials at their atoms. The insulator's edges are medians over 6 cells of the glass alone, which PET-MAD quenched and r²SCAN relaxed. They are from PBE0 with 1/ε∞ of exact exchange, in one snapshot of PET-MAD's zero-point and 300 K vibrations. The sheet is cut from the 2H crystal, as r²SCAN+rVV10 relaxes that. Its edges are the free sheet's in HSE06, each moved as spin–orbit coupling moves r²SCAN's. The code is our DFT code, but for the crystal, the spin–orbit shifts and the glass's ε∞, which are VASP's.", "check_against_measurements": {"summary": "This method failed its check, against 20 barriers for holes by photoemission on MoS₂ and WS₂ of one or more layers. A change of insulator was 1.31 eV off (root mean square), where 0.5 was allowed and predicting no change gives 1.28. The values were 1.0 eV off, and the worst, one each of TiO₂ and ZnO, 2.5 eV. Three changes of channel on silica were 0.95 eV off, against 0.57. Six conduction edges by internal photoemission were from 0.4 eV too low to 1.4 eV too high. These figures are from before hydrogen was tethered to the anions in the melt. The channel's gap, which the barrier for electrons subtracts, is unchecked, as are the density, the permittivity and the bonds.", "properties": {}}, "caveats": ["The barriers rest on the dipoles of the film's faces, which the potential and the assumed amount of hydrogen set, and the standard errors leave that out. The potential feels no long-range field, and nothing keeps a film unpolarised. So a stack's barriers are for the film's middle, between faces whose own can differ by 2 eV. An insulator that is grown on a sheet may meet it quite differently, and its screening of the sheet's gap isn't included.", "A stack has a gap if r²SCAN gives it over 0.3 eV at its one k-point. The others are averaged in, and the mean is unsound if they are the majority.", "By our own rule, a cell is partly crystallised if its cations' strongest Bragg peak is over half a perfect crystal's. Glassy ones have 0.15 to 0.4 of it, and some lie between.", "The hybrid's gaps of these glasses can miss those of real films by about 2 eV either way. Silica's is 9.9 eV against a measured 8.9 (Afanas'ev and Stesmans, 2000).", "The quick quench leaves defects in some films, such as molecules of water, or silicon with under four anions."], "this_stack": {"electron_barrier_ev": 2.38, "hole_barrier_ev": 2.803, "r2scan_gap_at_one_k_point_ev": 1.986}, "mean_of_all_stacks": {"electron_barrier_ev": 2.07, "hole_barrier_ev": 3.113, "percent_with_a_gap": 100.0}, "partly_crystallised": false, "strongest_bragg_peak_of_the_cations": 0.19, "closest_pair_across_without_hydrogen": {"atoms": "Se–O", "angstrom": 2.87}, "hydrogens_on_no_anion": 0, "oxygens_with_two_or_more_hydrogens": 1, "quench_ps": 15.0, "structure_from_learned_potential": {"lattice_angstrom": [[11.46, 0.0, 0.0], [-5.73, 9.924, 0.0], [0.0, 0.0, 25.753]], "sites_fractional": [["Mo", 0.1657, 0.6705, 0.0669], ["Se", 0.8316, 0.3358, 0.0026], ["Se", 0.8304, 0.3347, 0.1303], ["Mo", 0.3317, 0.0035, 0.067], ["Se", 0.9986, 0.6704, 0.0031], ["Se", 0.9985, 0.6712, 0.1303], ["Mo", 0.1646, 0.1696, 0.0671], ["Se", 0.8308, 0.8359, 0.0028], ["Se", 0.8321, 0.8373, 0.1316], ["Mo", 0.3322, 0.5048, 0.0674], ["Se", 0.9982, 0.1693, 0.0028], ["Se", 0.9978, 0.1696, 0.1312], ["Mo", 0.4981, 0.8363, 0.067], ["Se", 0.1656, 0.5036, 0.0027], ["Se", 0.1638, 0.5033, 0.1313], ["Mo", 0.4978, 0.3363, 0.068], ["Se", 0.165, 0.0034, 0.0026], ["Se", 0.165, 0.0036, 0.1312], ["Mo", 0.6648, 0.6713, 0.0678], ["Se", 0.3319, 0.3373, 0.0035], ["Se", 0.3309, 0.3368, 0.1315], ["Mo", 0.8312, 0.0025, 0.067], ["Se", 0.4985, 0.67, 0.0027], ["Se", 0.4981, 0.6706, 0.1318], ["Mo", 0.6647, 0.169, 0.0667], ["Se", 0.332, 0.8373, 0.0025], ["Se", 0.3314, 0.8372, 0.1311], ["Mo", 0.8318, 0.5027, 0.0671], ["Se", 0.4984, 0.1711, 0.0031], ["Se", 0.4987, 0.1698, 0.1317], ["Mo", 0.9981, 0.8374, 0.0668], ["Se", 0.6631, 0.5036, 0.0045], ["Se", 0.666, 0.5035, 0.1319], ["Mo", 0.9981, 0.3361, 0.0668], ["Se", 0.665, 0.0026, 0.0026], ["Se", 0.6648, 0.0032, 0.1311], ["O", 0.9741, 0.346, 0.6892], ["O", 0.761, 0.9189, 0.5864], ["O", 0.0836, 0.8094, 0.6505], ["O", 0.9906, 0.7795, 0.8354], ["O", 0.9426, 0.2117, 0.3301], ["Al", 0.4184, 0.6787, 0.3102], ["O", 0.0639, 0.6101, 0.7212], ["Al", 0.12, 0.112, 0.7795], ["O", 0.7175, 0.82, 0.7701], ["O", 0.4833, 0.5814, 0.8164], ["Mg", 0.7041, 0.7814, 0.3198], ["Al", 0.2982, 0.8123, 0.5139], ["Al", 0.2818, 0.0905, 0.4644], ["O", 0.5266, 0.3459, 0.7929], ["O", 0.5242, 0.6167, 0.2945], ["O", 0.7718, 0.6567, 0.4412], ["Al", 0.1483, 0.2285, 0.4317], ["O", 0.0049, 0.7332, 0.3902], ["Al", 0.6408, 0.4818, 0.438], ["O", 0.7313, 0.0801, 0.792], ["O", 0.8704, 0.2663, 0.6017], ["O", 0.8971, 0.4802, 0.2282], ["Mg", 0.3577, 0.0275, 0.5814], ["O", 0.633, 0.6678, 0.5396], ["O", 0.3704, 0.5169, 0.5241], ["O", 0.5843, 0.1892, 0.8409], ["O", 0.8284, 0.4973, 0.9037], ["O", 0.5281, 0.2184, 0.5916], ["Mg", 0.3491, 0.0973, 0.7117], ["Al", 0.1809, 0.8833, 0.3998], ["O", 0.7724, 0.2424, 0.2679], ["Al", 0.0135, 0.4176, 0.6249], ["Al", 0.3606, 0.5197, 0.4544], ["O", 0.9333, 0.5423, 0.8035], ["O", 0.7107, 0.279, 0.7336], ["O", 0.8897, 0.7245, 0.5936], ["Al", 0.814, 0.0024, 0.7692], ["O", 0.4579, 0.0403, 0.7535], ["O", 0.0785, 0.559, 0.4221], ["Al", 0.4243, 0.2089, 0.8428], ["Al", 0.0376, 0.7036, 0.7708], ["O", 0.3998, 0.1919, 0.3063], ["Al", 0.261, 0.1144, 0.3445], ["O", 0.955, 0.9464, 0.6537], ["Al", 0.8081, 0.3216, 0.4605], ["O", 0.9479, 0.3814, 0.5056], ["O", 0.5322, 0.9716, 0.4244], ["O", 0.3106, 0.8529, 0.3575], ["O", 0.7908, 0.0923, 0.5042], ["O", 0.556, 0.8172, 0.3451], ["O", 0.0514, 0.204, 0.5377], ["Al", 0.9135, 0.228, 0.5401], ["Mg", 0.7687, 0.1867, 0.6706], ["O", 0.2001, 0.402, 0.4268], ["Al", 0.562, 0.2823, 0.3301], ["O", 0.6611, 0.2278, 0.4939], ["O", 0.6126, 0.164, 0.3488], ["Al", 0.9693, 0.8017, 0.328], ["Al", 0.4378, 0.2839, 0.6256], ["Al", 0.794, 0.7908, 0.567], ["Mg", 0.9219, 0.4328, 0.7449], ["Mg", 0.0658, 0.4013, 0.3763], ["O", 0.1585, 0.1811, 0.3631], ["O", 0.3498, 0.0511, 0.8834], ["O", 0.3894, 0.6837, 0.432], ["Al", 0.5641, 0.4953, 0.8289], ["Al", 0.9284, 0.5545, 0.3944], ["Al", 0.0586, 0.5548, 0.4932], ["Mg", 0.6006, 0.0399, 0.4924], ["Al", 0.6076, 0.3637, 0.7321], ["O", 0.7395, 0.7476, 0.659], ["O", 0.2133, 0.85, 0.5621], ["O", 0.2863, 0.094, 0.6351], ["Al", 0.8557, 0.792, 0.7923], ["O", 0.0845, 0.2353, 0.7607], ["Al", 0.9145, 0.7766, 0.6662], ["Al", 0.0433, 0.7268, 0.579], ["Mg", 0.187, 0.9346, 0.8407], ["O", 0.5666, 0.4089, 0.5047], ["O", 0.164, 0.4292, 0.5996], ["Al", 0.6234, 0.1374, 0.7802], ["Al", 0.5415, 0.2511, 0.5249], ["O", 0.7384, 0.6243, 0.8286], ["O", 0.2498, 0.6057, 0.341], ["Mg", 0.604, 0.515, 0.3145], ["Al", 0.7797, 0.9233, 0.6549], ["O", 0.4592, 0.7922, 0.756], ["O", 0.1251, 0.9489, 0.4518], ["O", 0.796, 0.6611, 0.3134], ["Al", 0.294, 0.5746, 0.5693], ["O", 0.9487, 0.982, 0.7964], ["O", 0.8657, 0.8636, 0.5046], ["O", 0.4068, 0.6884, 0.6137], ["O", 0.0605, 0.5891, 0.6151], ["O", 0.2508, 0.1298, 0.8204], ["Al", 0.4615, 0.0206, 0.3765], ["Mg", 0.2054, 0.7403, 0.2951], ["Al", 0.9756, 0.0886, 0.3556], ["O", 0.5729, 0.3989, 0.3777], ["Al", 0.1271, 0.0524, 0.6603], ["Al", 0.8719, 0.6025, 0.8513], ["O", 0.8624, 0.2758, 0.4066], ["O", 0.34, 0.3124, 0.5772], ["Al", 0.8574, 0.5419, 0.2849], ["O", 0.211, 0.8268, 0.7858], ["Al", 0.539, 0.6999, 0.769], ["O", 0.1666, 0.0513, 0.7256], ["O", 0.2207, 0.6304, 0.5223], ["Al", 0.4562, 0.7586, 0.6797], ["O", 0.9714, 0.0953, 0.4273], ["O", 0.8994, 0.4551, 0.3376], ["O", 0.395, 0.0948, 0.5088], ["O", 0.3446, 0.0728, 0.3998], ["O", 0.3576, 0.7399, 0.2579], ["Al", 0.6074, 0.5841, 0.6726], ["Al", 0.0249, 0.2233, 0.6997], ["O", 0.6892, 0.5274, 0.7133], ["O", 0.4674, 0.8984, 0.5359], ["Al", 0.8084, 0.2516, 0.341], ["O", 0.2789, 0.2366, 0.4649], ["Al", 0.5427, 0.8292, 0.4116], ["O", 0.2456, 0.8073, 0.4489], ["O", 0.4852, 0.366, 0.8819], ["O", 0.5445, 0.4773, 0.6179], ["O", 0.5286, 0.5645, 0.4409], ["O", 0.6734, 0.4024, 0.2842], ["Mg", 0.5657, 0.8489, 0.5841], ["Al", 0.849, 0.9939, 0.4743], ["Al", 0.3569, 0.8613, 0.7521], ["Al", 0.4993, 0.4839, 0.551], ["O", 0.7949, 0.4579, 0.437], ["O", 0.3187, 0.8022, 0.6849], ["O", 0.9972, 0.6586, 0.5136], ["O", 0.141, 0.9426, 0.3382], ["O", 0.4982, 0.6322, 0.7037], ["Mg", 0.9571, 0.7761, 0.4675], ["Al", 0.6733, 0.7088, 0.4722], ["Al", 0.1748, 0.2796, 0.5847], ["O", 0.1194, 0.2058, 0.6485], ["O", 0.685, 0.8591, 0.447], ["Al", 0.1466, 0.7059, 0.6684], ["O", 0.472, 0.2764, 0.6916], ["O", 0.8508, 0.0729, 0.7007], ["O", 0.9313, 0.7579, 0.7371], ["O", 0.6093, 0.9099, 0.6607], ["O", 0.0228, 0.7052, 0.287], ["Al", 0.2558, 0.6945, 0.4014], ["O", 0.8955, 0.9197, 0.3331], ["H", 0.3995, 0.7661, 0.2245], ["H", 0.8514, 0.3137, 0.2491], ["H", 0.7123, 0.2816, 0.2634], ["H", 0.9826, 0.5425, 0.2133], ["H", 0.4115, 0.0323, 0.9016], ["H", 0.6596, 0.2597, 0.8598], ["H", 0.7808, 0.506, 0.9327], ["H", 0.4451, 0.3736, 0.9138]]}, "structure_after_r2scan": {"lattice_angstrom": [[11.46, 0.0, 0.0], [-5.73, 9.924, 0.0], [0.0, 0.0, 25.753]], "sites_fractional": [["Mo", 0.1096, 0.669, 0.0734], ["Se", 0.7756, 0.3335, 0.0088], ["Se", 0.7735, 0.3329, 0.1372], ["Mo", 0.2764, 0.0027, 0.0733], ["Se", 0.9441, 0.6704, 0.0093], ["Se", 0.9426, 0.6693, 0.1378], ["Mo", 0.1098, 0.1689, 0.0733], ["Se", 0.7771, 0.8359, 0.0088], ["Se", 0.7765, 0.8356, 0.1382], ["Mo", 0.2771, 0.502, 0.0729], ["Se", 0.9428, 0.1685, 0.0088], ["Se", 0.943, 0.1687, 0.1381], ["Mo", 0.443, 0.835, 0.0732], ["Se", 0.1091, 0.5019, 0.0087], ["Se", 0.1109, 0.5016, 0.1372], ["Mo", 0.4434, 0.3354, 0.0734], ["Se", 0.1098, 0.0023, 0.0086], ["Se", 0.1102, 0.0029, 0.1381], ["Mo", 0.6106, 0.6692, 0.0733], ["Se", 0.2768, 0.3352, 0.0086], ["Se", 0.2768, 0.3356, 0.1378], ["Mo", 0.7763, 0.002, 0.0734], ["Se", 0.4438, 0.6689, 0.0085], ["Se", 0.4437, 0.6681, 0.1374], ["Mo", 0.6083, 0.1673, 0.0729], ["Se", 0.2762, 0.8356, 0.0088], ["Se", 0.2762, 0.8359, 0.1378], ["Mo", 0.7769, 0.5016, 0.0733], ["Se", 0.4427, 0.1689, 0.0087], ["Se", 0.4432, 0.169, 0.1381], ["Mo", 0.9436, 0.8364, 0.0736], ["Se", 0.6104, 0.5025, 0.009], ["Se", 0.6105, 0.5021, 0.138], ["Mo", 0.9422, 0.3346, 0.0734], ["Se", 0.6094, 0.0012, 0.0085], ["Se", 0.6093, 0.0017, 0.138], ["O", 0.9855, 0.3462, 0.688], ["O", 0.7745, 0.9188, 0.5853], ["O", 0.0958, 0.8081, 0.6499], ["O", 0.0012, 0.7783, 0.8349], ["O", 0.9613, 0.2183, 0.3288], ["Al", 0.4309, 0.6809, 0.3087], ["O", 0.0743, 0.6083, 0.7209], ["Al", 0.1315, 0.1137, 0.7793], ["O", 0.7291, 0.8193, 0.7694], ["O", 0.4928, 0.5776, 0.8138], ["Mg", 0.7179, 0.7845, 0.317], ["Al", 0.31, 0.8118, 0.5122], ["Al", 0.296, 0.0914, 0.4618], ["O", 0.5388, 0.3432, 0.792], ["O", 0.5362, 0.6188, 0.2917], ["O", 0.7869, 0.6582, 0.4386], ["Al", 0.1634, 0.2299, 0.4294], ["O", 0.0197, 0.7333, 0.3876], ["Al", 0.6552, 0.4824, 0.4363], ["O", 0.7441, 0.0798, 0.792], ["O", 0.8834, 0.2662, 0.6002], ["O", 0.9158, 0.4777, 0.2285], ["Mg", 0.3655, 0.0293, 0.5797], ["O", 0.6482, 0.6684, 0.5372], ["O", 0.3854, 0.5187, 0.5223], ["O", 0.5959, 0.1871, 0.8406], ["O", 0.8329, 0.5005, 0.9052], ["O", 0.5387, 0.2177, 0.5899], ["Mg", 0.3605, 0.0972, 0.711], ["Al", 0.1953, 0.8839, 0.3976], ["O", 0.7932, 0.2423, 0.2652], ["Al", 0.0262, 0.4176, 0.6234], ["Al", 0.3758, 0.5214, 0.4526], ["O", 0.9442, 0.541, 0.804], ["O", 0.7225, 0.2776, 0.7331], ["O", 0.9038, 0.7277, 0.5922], ["Al", 0.8253, 0.0015, 0.7684], ["O", 0.4695, 0.0394, 0.7531], ["O", 0.0911, 0.5582, 0.4207], ["Al", 0.4361, 0.2073, 0.8422], ["Al", 0.0483, 0.7021, 0.7705], ["O", 0.413, 0.1953, 0.303], ["Al", 0.2752, 0.1152, 0.3417], ["O", 0.9682, 0.9483, 0.6538], ["Al", 0.8202, 0.3209, 0.4591], ["O", 0.9606, 0.3804, 0.504], ["O", 0.5475, 0.9744, 0.4219], ["O", 0.3243, 0.8537, 0.3562], ["O", 0.8041, 0.0924, 0.5023], ["O", 0.5695, 0.8186, 0.3433], ["O", 0.0646, 0.203, 0.5372], ["Al", 0.9269, 0.2272, 0.5386], ["Mg", 0.7824, 0.1882, 0.6689], ["O", 0.2157, 0.4036, 0.4247], ["Al", 0.5758, 0.2843, 0.3268], ["O", 0.6729, 0.2273, 0.4922], ["O", 0.6254, 0.1643, 0.3447], ["Al", 0.9829, 0.8035, 0.3258], ["Al", 0.4518, 0.2858, 0.6245], ["Al", 0.8082, 0.7924, 0.5646], ["Mg", 0.9355, 0.4311, 0.7456], ["Mg", 0.0826, 0.4033, 0.3738], ["O", 0.1731, 0.182, 0.3609], ["O", 0.3619, 0.0487, 0.8821], ["O", 0.4037, 0.6853, 0.4303], ["Al", 0.5747, 0.4931, 0.8269], ["Al", 0.9412, 0.5546, 0.3931], ["Al", 0.0702, 0.5539, 0.4919], ["Mg", 0.613, 0.0395, 0.4904], ["Al", 0.6198, 0.3628, 0.7311], ["O", 0.7533, 0.7482, 0.6591], ["O", 0.2258, 0.85, 0.5605], ["O", 0.297, 0.0949, 0.6343], ["Al", 0.8676, 0.7919, 0.7914], ["O", 0.0953, 0.2366, 0.7605], ["Al", 0.9282, 0.7784, 0.6655], ["Al", 0.0558, 0.7269, 0.5779], ["Mg", 0.198, 0.9337, 0.8395], ["O", 0.5802, 0.4093, 0.5032], ["O", 0.1768, 0.4301, 0.598], ["Al", 0.6355, 0.136, 0.7797], ["Al", 0.5538, 0.251, 0.5233], ["O", 0.7485, 0.6234, 0.8277], ["O", 0.2623, 0.606, 0.3395], ["Mg", 0.6151, 0.5169, 0.313], ["Al", 0.7924, 0.9229, 0.6538], ["O", 0.4718, 0.7919, 0.7555], ["O", 0.1393, 0.9504, 0.4488], ["O", 0.808, 0.663, 0.3119], ["Al", 0.3074, 0.5752, 0.5673], ["O", 0.9604, 0.982, 0.7957], ["O", 0.8801, 0.8653, 0.5023], ["O", 0.4196, 0.6886, 0.612], ["O", 0.0717, 0.5884, 0.6143], ["O", 0.2622, 0.1304, 0.8204], ["Al", 0.4762, 0.0217, 0.3738], ["Mg", 0.2174, 0.7439, 0.2937], ["Al", 0.9905, 0.0916, 0.3533], ["O", 0.5883, 0.3991, 0.3757], ["Al", 0.1394, 0.0554, 0.6599], ["Al", 0.8816, 0.602, 0.8513], ["O", 0.8724, 0.2748, 0.4049], ["O", 0.3534, 0.3147, 0.5766], ["Al", 0.8674, 0.5421, 0.2835], ["O", 0.2224, 0.8251, 0.7849], ["Al", 0.5506, 0.6986, 0.7673], ["O", 0.1794, 0.055, 0.7252], ["O", 0.2326, 0.6301, 0.5206], ["Al", 0.4682, 0.7578, 0.678], ["O", 0.9856, 0.0971, 0.425], ["O", 0.9086, 0.4556, 0.3361], ["O", 0.4074, 0.0941, 0.5068], ["O", 0.3597, 0.0746, 0.3971], ["O", 0.3715, 0.7467, 0.2578], ["Al", 0.621, 0.5847, 0.6715], ["Al", 0.0366, 0.2243, 0.6993], ["O", 0.7, 0.5266, 0.713], ["O", 0.4803, 0.895, 0.5328], ["Al", 0.8238, 0.2549, 0.3391], ["O", 0.2932, 0.2373, 0.463], ["Al", 0.5568, 0.831, 0.4098], ["O", 0.2582, 0.8073, 0.4471], ["O", 0.4956, 0.3653, 0.8808], ["O", 0.5608, 0.4788, 0.6164], ["O", 0.5431, 0.5652, 0.4386], ["O", 0.6853, 0.4062, 0.2811], ["Mg", 0.5789, 0.8501, 0.5826], ["Al", 0.8629, 0.9952, 0.4719], ["Al", 0.3686, 0.8597, 0.7513], ["Al", 0.5141, 0.4855, 0.5494], ["O", 0.8092, 0.4589, 0.4364], ["O", 0.33, 0.7998, 0.6842], ["O", 0.0101, 0.6586, 0.5123], ["O", 0.1558, 0.943, 0.3354], ["O", 0.5104, 0.632, 0.7019], ["Mg", 0.9722, 0.7777, 0.4658], ["Al", 0.688, 0.7098, 0.4697], ["Al", 0.1879, 0.2804, 0.5841], ["O", 0.1317, 0.2085, 0.6482], ["O", 0.6999, 0.8603, 0.4445], ["Al", 0.1573, 0.7039, 0.6679], ["O", 0.4849, 0.2757, 0.6903], ["O", 0.8627, 0.0735, 0.6999], ["O", 0.9435, 0.7576, 0.7365], ["O", 0.6218, 0.9089, 0.6596], ["O", 0.0333, 0.7054, 0.284], ["Al", 0.2683, 0.6938, 0.4001], ["O", 0.9105, 0.9225, 0.3303], ["H", 0.4152, 0.7763, 0.2247], ["H", 0.8654, 0.3277, 0.2477], ["H", 0.7171, 0.2558, 0.2579], ["H", 0.009, 0.5362, 0.22], ["H", 0.4248, 0.0278, 0.8981], ["H", 0.6715, 0.2559, 0.8599], ["H", 0.768, 0.5004, 0.9287], ["H", 0.4532, 0.375, 0.9115]]}, "definitions": "The barrier for holes is the channel's valence edge less the insulator's, and that for electrons is the insulator's conduction edge less the channel's. By our own rule, the glass's valence edge passes over one filled level for every 20 anions, which in oxides usually puts it 0.2 to 0.7 eV under the highest, and with nitrogen can put it further. Its conduction edge passes over up to as many empty levels that are spread over fewer than ten atoms.", "run_times": ["r²SCAN and HSE06 on the channel in our DFT code, 2 runs (3 to 12 atoms): 10 to 58 s each on 16 vCPUs (AMD EPYC).", "melt, quench and vibrations of the glass with PET-MAD, 6 runs (120 atoms): 1,024 to 1,135 s each on 4 vCPUs (Intel Xeon).", "r²SCAN relaxation of the glass in our DFT code, 6 runs (120 atoms): 125 to 513 s each on 16 vCPUs (AMD EPYC, Intel Xeon).", "levels of the glass in our DFT code, once with HSE06 and twice with dielectric-dependent PBE0, 6 runs (120 atoms): 179 to 343 s each on 16 vCPUs (AMD EPYC, Intel Xeon).", "melt and quench of the film with PET-MAD, 16 runs (156 atoms): 2,537 to 3,203 s each on 4 vCPUs (AMD EPYC).", "relaxation of the sheet on the film with PET-MAD and D3, 16 runs (192 atoms): 415 to 857 s each on 4 vCPUs (AMD EPYC).", "r²SCAN+rVV10 relaxation of the stack in our DFT code, 16 runs (192 atoms): 64 to 201 s each on 16 vCPUs (AMD EPYC, Intel Xeon)."]}